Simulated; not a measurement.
{"formula": "Ti4AgBi", "space_group": "Cmmm", "property": "relaxed structure and formation energy", "method": {"name": "r²SCAN", "program": "our DFT code", "known_error": "On alloys and other crystals with few anions or none in our tests, it missed measured formation enthalpies by 0.05 eV per atom and volumes by 1.5% on average. Its competing phases and elements may have used any of our builds. Put on one zero, their energies agreed within 0.13 meV per atom in nine of ten, but about one magnetic run in fifty ended in another state."}, "notes": ["A learned potential took the relaxation's first steps, and DFT finished it. No distortion of lower symmetry was looked for, except any that an order of spins or orbitals brings, so the crystal may be unstable against one.", "The values with spin–orbit coupling rest on a further run, with no atom moved and the spins started along c. All the others leave it out. In our tests on six compounds, our DFT code and VASP differed by 0.01 eV per atom on average in the coupling's effect on the formation energy.", "The hull is built from a list of measured and predicted phases of these elements, in the same method. Most of those were relaxed by a learned potential and then loosely by DFT, which in a few left the potential's cell as it was.", "In our tests the cohesive energies of 22 transition metals missed by 0.4 eV per atom on average, and a compound carries its elements' errors in proportion.", "Without spin–orbit coupling, which lowers free atoms of Tl, Pb, Bi and Po, the cohesive energy is too high.", "The states at the Fermi level are averaged over about 0.1 eV.", "A label such as Ti1 counts that element's sites, in the structure's order.", "The formation energy is relative to ω-Ti (lower in r²SCAN than its usual form), fcc Ag and rhombohedral Bi.", "Our list of phases has no other structure of this formula, so none was compared.", "r²SCAN can give a metal moments that are too large, or that the real one lacks, and can choose the wrong order."], "caution": "Some of these results are doubtful; see the notes after them.", "structure": {"cell": {"a": 4.8, "b": 9.945, "c": 4.653}, "sites": [["Ti", "4i", 0, 0.3252, 0], ["Ti", "4j", 0, 0.1743, 0.5], ["Ag", "2a", 0, 0, 0], ["Bi", "2c", 0.5, 0, 0.5]], "relaxed_in": "r²SCAN", "before_relaxation": {"source": "a calculated one from the Alexandria database", "space_group": "Cmmm", "cell": {"a": 4.737, "b": 9.916, "c": 4.725}, "sites": [["Ti", "4i", 0, 0.325, 0], ["Ti", "4j", 0, 0.1736, 0.5], ["Ag", "2a", 0, 0, 0], ["Bi", "2c", 0.5, 0, 0.5]]}}, "values": {"formation_energy_eV_per_atom": -0.086, "energy_above_hull_meV_per_atom": 59, "cohesive_energy_eV_per_atom": 4.07, "band_gap_eV": 0.0, "states_at_fermi_level_per_eV_per_atom": 0.54, "unenhanced_sommerfeld_coefficient_mJ_per_K2_per_mol_of_atoms": 1.27, "density_g_per_cm3": 7.6, "volume_Å3_per_atom": 18.51, "magnetic_order": "antiferromagnetic", "kind_of_order_is_decided_in_this_method": true, "net_moment_μB_per_formula_unit": 0.0, "formation_energy_with_spin_orbit_eV_per_atom": -0.068, "band_gap_with_spin_orbit_eV": 0.0, "states_at_fermi_level_with_spin_orbit_per_eV_per_atom": 0.54, "dimensions_of_bonding": 3, "is_polar": false, "nearest_neighbours_Å": {"Ti–Ti": 2.77, "Ti–Ag": 2.9, "Ti–Bi": 2.9}, "neighbours": {"Ti1": "9 Ti (4 at 2.77 to 2.83 and 5 at 3.34 to 3.48 Å), 2 Bi at 2.90 Å and 3 Ag (2 at 2.96 and 1 at 3.23 Å)", "Ti2": "9 Ti (4 at 2.77 to 2.83 and 5 at 3.34 to 3.47 Å), 2 Ag at 2.90 Å and 3 Bi (2 at 2.96 and 1 at 3.24 Å)", "Ag": "10 Ti (4 at 2.90, 4 at 2.96 and 2 at 3.23 Å) and 4 Bi at 3.34 Å", "Bi": "10 Ti (4 at 2.90, 4 at 2.96 and 2 at 3.24 Å) and 4 Ag at 3.34 Å"}, "lowest_mixture_of_other_formulas": [{"formula": "Ti2Ag", "space_group": "I4/mmm", "share_of_atoms": 0.5, "formation_energy_eV_per_atom": -0.043, "structure_is_from": "the Materials Project"}, {"formula": "Ti2Bi", "space_group": "I4/mmm", "share_of_atoms": 0.5, "formation_energy_eV_per_atom": -0.248, "structure_is_from": "the Materials Project"}], "energy_above_that_mixture_meV_per_atom": 59}, "notes_on_the_results": {"notes": ["Against the structure on which the magnetic orders were first compared, the lowest one's relaxation strains the crystal by up to 3.1%."]}, "run_times": {"relaxation_and_ground_state": ["The learned potential PET-MAD, first guess at the structure, which DFT may not use (6 atoms): 14 s on 4 vCPUs (AMD EPYC).", "Our DFT code, r²SCAN single point (6 atoms, 96 k-points, spin-polarised): 32 s on 4 vCPUs (AMD EPYC).", "Our DFT code, r²SCAN relaxation, 3 runs (spin-polarised): from 15 s (6 atoms, 320 k-points, 6 steps) to 18 s (6 atoms, 320 k-points, 8 steps) on 16 vCPUs (AMD EPYC), summing to 48 s.", "Our DFT code, r²SCAN single point, 15 runs (light settings): from 8 s (6 atoms, 288 k-points) to 67 s (12 atoms, 144 k-points, spin-polarised) on 4 vCPUs (AMD EPYC), summing to 6.9 min.", "Our DFT code, r²SCAN single point, 15 runs (spin-polarised): from 8 s (6 atoms, 864 k-points) to 28 s (12 atoms, 144 k-points, light settings) on 16 vCPUs (AMD EPYC), summing to 4.8 min.", "Our DFT code, r²SCAN single point with band energies (12 atoms, 432 k-points, bands at 198 k-points, spin-polarised): 36 s on 16 vCPUs (AMD EPYC).", "Our DFT code, r²SCAN single point with density of states (12 atoms, 108 k-points, 864-point k-mesh for the density of states, spin-polarised): 23 s on 16 vCPUs (AMD EPYC).", "Our DFT code, r²SCAN+SOC single point with density of states (12 atoms, 108 k-points, 864-point k-mesh for the density of states): 86 s on 16 vCPUs (AMD EPYC).", "Together these used 2.6 vCPU-hours."]}}